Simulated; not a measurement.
{"formula": "NiNp3O10", "space_group": "P-1", "property": "orbital make-up of the electronic states", "method": {"name": "r²SCAN+U (U = 2.4 eV on Ni and 1 eV on Np), with Löwdin's projections of the states", "program": "dft", "known_error": "We haven't tested it with a U on an f shell, and without a U another choice of orbitals often changes a share by 10 to 60% of itself, and typically moves a centre by 0.1 eV, or by 0.3 for an early metal's d and 0.7 for a metal's p."}, "notes": ["The DFT code projects the states on free atoms' orbitals, made orthogonal by Löwdin's method, and our own script averages over energy, so counts and shares are approximate.", "A shell's centre is the mean energy of the middle 80% of its filled states, over all its element's atoms, and its marks are the means around their 10% and 90% points. Its count includes its share of the bonds, so a formally empty shell has one too.", "What a shell has below the lowest energy that is counted, as in the 2s bands of N, O and F, is left out, so its count can be short.", "Energies are from the valence-band top, and states are counted down to −12 eV. A shell may have gaps between its marks, so its centre is a mean and needn't be a level. Weight in a distant band can pull a mark far out, and the centre too.", "The U lowers the filled states of the shell that it acts on and raises the empty ones, so these figures depend on its size.", "In reality the 5f states of Np are much changed by spin–orbit coupling and by correlation, which are left out, so their figures are only a rough guide.", "The shares of the highest filled and the lowest empty state are means over any states that are degenerate with them. Those within 0.3 eV can differ, since a flatter band nearby can outweigh that state.", "The rest of the states lies in shells that aren't named, such as most elements' outer s, or in no orbital, as between the atoms. Most metals' empty p shells aren't projected on, so their neighbours' counts and shares take in part of that weight.", "The d shell of Np is wide enough to take in part of the neighbours' states, so its weight in the filled states can be too high.", "The remaining notes are on the crystal's structure and ground state.", "The ground state's moments on neptunium are the spins alone, without the orbital moments that spin–orbit coupling brings. The real moments on neptunium, and their order, may be quite different, or they may vanish.", "In our tests on oxides, the gap in r²SCAN with a U missed measured ones by 0.5 eV on average, and was about as often too wide as too narrow.", "With spin–orbit coupling a gap in r²SCAN+U is usually too narrow, so it needn't be nearer the real one than the gap without.", "r²SCAN+U can choose the wrong magnetic order, or give one to a crystal that really has none."], "caution": "The crystal's structure or ground state is in some doubt; see the notes after the results.", "structure": {"cell": {"a": 5.477, "b": 5.518, "c": 7.52, "alpha": 71.12, "beta": 70.31, "gamma": 73.02}, "sites": [["Ni", "1a", 0, 0, 0], ["Np", "1b", 0, 0, 0.5], ["Np", "2i", 0.4758, 0.5468, 0.2281], ["O", "2i", 0.0804, 0.9215, 0.255], ["O", "2i", 0.2301, 0.3355, 0.3469], ["O", "2i", 0.2854, 0.243, 0.8748], ["O", "2i", 0.3088, 0.6945, 0.9617], ["O", "2i", 0.3211, 0.7174, 0.5283]], "relaxed_in": "r²SCAN+U (U = 2.4 eV on Ni and 1 eV on Np)", "starting_structure": "a guess, made by putting other elements into another crystal's structure, and relaxing or resizing it with learned potentials"}, "values": {"filled_shells": {"Ni 3d": {"electrons_per_atom": 8.1, "centre_eV": -2.58, "lower_mark_eV": -5.0, "upper_mark_eV": -0.8}, "Np 6d": {"electrons_per_atom": 1.6, "centre_eV": -3.63, "lower_mark_eV": -4.9, "upper_mark_eV": -1.9}, "Np 5f": {"electrons_per_atom": 3.6, "centre_eV": -1.76, "lower_mark_eV": -3.6, "upper_mark_eV": -0.4}, "O 2p": {"electrons_per_atom": 4.5, "centre_eV": -2.74, "lower_mark_eV": -4.6, "upper_mark_eV": -0.9}}, "shares_within_0.3_eV_of_the_valence_band_top_percent": {"O 2p": 62, "Np 5f": 27, "Ni 3d": 7, "Np 6d": 1, "the rest": 4}, "shares_within_0.3_eV_of_the_conduction_band_bottom_percent": {"Np 5f": 88, "O 2p": 8, "Np 6d": 2, "the rest": 2}, "shares_of_the_highest_filled_state_percent": {"O 2p": 64, "Np 5f": 23, "Ni 3d": 9, "Np 6d": 1, "the rest": 4}, "shares_of_the_lowest_empty_state_percent": {"Np 5f": 90, "O 2p": 6, "Np 6d": 2, "the rest": 2}}, "ground_state": {"method": "r²SCAN+U", "program": "dft", "energy_above_hull_meV_per_atom": 0, "magnetic_order": "antiferromagnetic"}, "notes_on_the_results": {"notes": ["The remaining notes are on the crystal's structure and ground state.", "The electrons with a U may settle in several states, and this is the lowest that a search found in this cell."]}, "run_times": {"this_property": ["r²SCAN+U single point with density of states (28 atoms, 60 k-points, 528-point k-mesh for the density of states, spin-polarised): 7.1 min on 16 vCPUs (Intel Xeon)."]}}